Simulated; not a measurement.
{"formula": "La2Mg4NiAu", "space_group": "Amm2", "property": "plasma frequency and Fermi velocity", "method": {"name": "r²SCAN", "program": "The DFT code and BoltzTraP2 26.3.1", "known_error": "In our tests on 28 metals, its plasma frequencies missed the measured ones by 13% in the median and were mostly too high, most of all in the magnets Fe and FeSn, at 1.7 and 2.6 times the measured."}, "notes": ["BoltzTraP2 interpolated the bands from 1260 irreducible k-points. The sums over the Fermi surface are at 300 K, without spin–orbit coupling. The plasma frequency is Drude's, unscreened. All electrons are taken to have one mean free path λ, which isn't calculated. Correlations that make electrons heavier are left out."], "values": {"plasma_frequency_eV": 3.08, "rms_fermi_velocity_1e5_m_per_s": 4.13, "resistivity_times_mean_free_path_1e-16_ohm_m2": 22.9, "lowest_plasma_frequency_eV": 2.54, "highest_plasma_frequency_eV": 3.77, "resistivity_times_mean_free_path_along_best_axis_1e-16_ohm_m2": 16.1, "resistivity_times_mean_free_path_along_worst_axis_1e-16_ohm_m2": 31.1}, "structure": {"cell": {"a": 8.17, "b": 4.484, "c": 10.316}, "sites": [["La", "2a", 0, 0, 0], ["La", "2b", 0.5, 0, 0.1073], ["Mg", "4c", 0.187, 0, 0.7054], ["Mg", "4c", 0.2953, 0, 0.3927], ["Ni", "2a", 0, 0, 0.2627], ["Au", "2b", 0.5, 0, 0.8191]], "relaxed_in": "r²SCAN", "starting_structure": "a calculated one from the Open Quantum Materials Database"}, "ground_state": {"method": "r²SCAN", "program": "dft", "energy_above_hull_meV_per_atom": 5, "magnetic_order": "none"}, "notes_on_the_results": {"notes": ["The plasma frequency is 3.77 eV along b, 2.78 along a and 2.54 along c, with a root mean square of 3.08. On their own k-mesh, these sums have 0.50 states per eV and atom at the Fermi level.", "The resistivity times λ is 16.1 × 10⁻¹⁶ Ω m² along b, 27.0 along a and 31.1 along c, with a harmonic mean of 22.9."]}, "run_times": {"this_property": ["r²SCAN single point with band energies (8 atoms, 240 k-points, bands at 88 k-points): 34 s on 4 vCPUs (AMD EPYC).", "r²SCAN single point with band energies, 6 runs (8 atoms, 240 k-points): from 16 s (bands at 200 k-points) to 36 s (bands at 1,260 k-points) on 16 vCPUs (AMD EPYC), summing to 2.4 min.", "BoltzTraP2, band interpolation and Boltzmann transport, 4 runs (8 atoms, 6 bands): from 3 s (88 irreducible k-points) to 10 s (1,260 irreducible k-points) on 4 vCPUs (AMD EPYC), summing to 20 s.", "Together these used 43 vCPU-minutes."]}}